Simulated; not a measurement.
{"property": "capture of carriers at a defect's level", "host": "β-Si₃N₄", "formula": "Si3N4", "space_group": "P6_3/m", "defect": "Ti on a site of Si next to a vacancy of Si", "symbol": "Ti_Si–v_Si", "level": "(0/-1)", "method": "Every value is calculated by DFT, and not measured, in our plane-wave PAW DFT code. Each is under its method's name: the screened hybrid HSE06; DD-r²SCAN, which is r²SCAN with a share of 1/ε∞ = 0.248 of unscreened exact exchange; the middle-range hybrid HISS; or plain r²SCAN, whose gap is too narrow. The cell has 168 sites, on r²SCAN's lattice, with one mean-value k-point and smooth cutoffs centred on 480 eV (HSE06 and HISS) and 510 eV (DD-r²SCAN and r²SCAN). Each charge's start came from a search of many sites, shapes and spins in r²SCAN and HSE06, on an earlier build, or from further HSE06 relaxations that bettered it. HSE06 relaxed those starts. To find two states that a downhill path joins, one charge's structure is then given the other charge and relaxed. Each method relaxed both states at those spins, and followed each along the line through the minima, with closed shells kept unpolarised. Lower electronic states were searched for at both minima's structures, and not at the other points. The points take a looser SCF tolerance than the default, which moved a test's energy by under 0.2 meV. Where the carrier leaves its orbital on the defect, the difference of the two curves is extended as a straight line. Levels have Kumagai and Oba's correction (Phys. Rev. B 89, 195205), and count from that method's own band edges. The ions beyond the cell are added, as a second vibration that a point charge displaces, to the relaxation energies, Huang–Rhys factors, light, barriers and cross-sections. Cross-sections follow Alkauskas, Yan and Van de Walle (Phys. Rev. B 90, 075202), on each method's anharmonic curves. All take HSE06's electron–phonon coupling with the bands within 26 meV of the edge, uncorrected for the cell's charge, and a point charge's Sommerfeld factor at HSE06's harmonic mean mass. That analysis is by our own code. There is no spin–orbit coupling, dispersion term, vibrational entropy or narrowing of the gap by vibrations.", "lab_check": {"result": "This kind missed most of the marks that were set before it was compared with measurements. Only its levels passed. The figures are HSE06's, mostly for Si, Ge and GaN, and no gate oxide or silicon nitride was checked.", "levels": "Passed in HSE06 and DD-r²SCAN, and missed in the other two. 55 of 57 were found, and missed by 0.13 eV on average (10% of the gap), and by up to 0.67. DD-r²SCAN's missed by 0.13, HISS's by 0.18 and r²SCAN's by 0.28. Differences within a host missed by 0.14 eV, which is 90% of their mean size, though those over 0.2 eV had the right sign in 93% of pairs. The only three in oxides (Ga₂O₃ and ZnO) were all about 0.4 eV too shallow (34 to 71% of their depth). HSE06's gaps of GaN and AlN are 8% too narrow, and the other hybrids' 5 to 16% too wide. Oxides' gaps may be further off.", "relaxation_energies": "Missed. 20 were too large by 0.17 eV on average (53% of the measured mean), as an offset and not a factor, and the other hybrids' were larger still. In GaN about 0.07 eV of that comes from how the measured ones are defined. Changes within a host were good to 28%, and those over 0.1 eV had the right sign in 96% of pairs. Ten phonon energies were 37% too low, largely as they leave out the ions beyond the cell.", "light": "Missed. All 16 energies were too low, by 0.45 eV on average (17%; DD-r²SCAN's missed by 12% and HISS's by 11%) and by up to 1.3 in ZnO, though changes over 0.2 eV within a host all had the right sign. Ten widths in GaN were within 11% on average, but their order was unreliable.", "cross_sections": "Missed badly. 30 of 44 got a value. The 16 that release under three times their relaxation energy were off by a median factor of 10, and by up to 10⁵. The other 14 were off by a median factor of about 6,000, and by up to 10¹⁰ or more, nearly all too low, as were all 7 at attractive centres.", "barriers": "Missed. The cross-sections' own had a value for only 11, which missed by 0.02 eV on average, or as much as their size. Of the 16 classical barriers on the curves, 8 were under 0.1 eV, and the rest were 0.12 to 2.3 eV. So a high barrier or a small cross-section here doesn't show that the real capture is slow."}, "known_error": "A random sample, of 69 levels of 25 defects, was repeated in HSE06 in a cell about twice as large, at one k-point. In gaps over 2 eV the levels moved by 0.3% of the gap on average, the relaxation energies by 1.5% of their mean and the barriers by 5% of theirs. In narrower gaps those were 1.3%, 7% and 27%, the last mostly in a few cases. Cross-sections typically moved under twofold, but at worst by over 10⁵ (in Ge). By the later, fuller set of those repeats, about one in nine distances between the minima, and one in seven Huang–Rhys factors, moved by 10% or more. Searching 26 crossings in all coordinates changed their barriers by about 20% of their mean, and lowered 5 by over 0.1 eV. In a small cell, VASP's HSE06 repeated 172 sums of the two relaxation energies to 0.3% of their mean in the wider gaps, and to 0.5% in the narrower. In one more it ended in another electronic state, and was 55% higher. A barrier that rests on an extended curve is rough. Searching 61 defects again, with three times the random moves, found a lower state at 7 of their 183 stable charges (4%).", "definitions": "Q is the mass-weighted distance along the straight line from the higher charge's minimum (x = 0) to the lower's (x = 1). A charge's relaxation energy is its energy at the other's structure above its own minimum. Its phonon energy is from the cell's curvature along Q about that minimum, and its Huang–Rhys factor counts the phonons in its relaxation. A barrier on the curves is the least classical energy at which the two states meet, with the carrier at its band's edge. Tunnelling or a crossing off the line can make a real activation energy far lower, and a repulsive centre's field adds to it. Marcus's is (released − λ)²/4λ, for the mean relaxation energy λ, where the two are within twofold. A capture is inverted if it releases more than the final charge's relaxation energy. Light's energies are vertical ones, between the level and that band's edge. They're given where they lie in the gap and both charges keep the carrier on the defect, and don't show that it glows. A width is at half height, for a Gaussian. It takes one vibration along the line for all those in the cell, and so is narrower than they would give wherever soft and stiff ones both take part. A cross-section is for direct capture by many phonons alone, into one final structure, and is the coefficient over √(3kT/m), with the density-of-states mass. It leaves out capture through excited or hydrogen-like states, other vibrations, Auger capture and light, so a real one can be far larger. The carrier is taken to be in its band, though many oxides trap holes by themselves. A host's atom between the sites, with an empty site beside it, has sometimes just swung aside by about 1 Å, with its bonds whole. A small v is a vacancy.", "notes_with_values_in_HSE06_unless_they_name_another_method": ["Some of these results are doubtful; see the notes after them."], "band_gap_eV": {"HSE06": 5.77, "DD-r²SCAN": 6.95, "HISS": 6.62, "r²SCAN": 4.99}, "level_above_valence_band_eV": {"HSE06": 3.2, "DD-r²SCAN": 3.57, "HISS": 3.34, "r²SCAN": 2.8}, "distance_between_the_minima_u½Å": {"HSE06": 1.4, "DD-r²SCAN": 1.69, "HISS": 1.64, "r²SCAN": 1.37}, "longest_move_of_an_atom_Å": {"HSE06": 0.17, "DD-r²SCAN": 0.21, "HISS": 0.2, "r²SCAN": 0.17}, "part_of_each_relaxation_energy_from_ions_beyond_the_cell_eV": 0.21, "states": [{"charge": 0, "net_spin_μB": 0, "structure_in_HSE06": "One N lies between the sites, with 3 N at 1.48 to 1.52 Å. One Ti lies 0.35 Å from a 4-fold site of Si, with 4 N at 1.91 to 2.74 Å. A 4-fold site of Si is empty, 1.09 Å from the N and 2.65 Å from the Ti. A 3-fold site of N is empty, 2.81 Å from the N and 1.39 Å from the Ti. The two empty sites are 1.73 Å apart. Those two atoms are 3.57 Å apart.", "relaxation_energy_eV": {"HSE06": 0.67, "DD-r²SCAN": 0.79, "HISS": 0.8, "r²SCAN": 0.59}, "phonon_energy_meV": {"HSE06": 47, "DD-r²SCAN": 44, "HISS": 45, "r²SCAN": 44}, "Huang_Rhys_factor": {"HSE06": 11.0, "DD-r²SCAN": 15.0, "HISS": 15.0, "r²SCAN": 10.0}}, {"charge": -1, "net_spin_μB": 1, "structure_in_HSE06": "One N lies between the sites, with 3 N at 1.49 to 1.53 Å. A 4-fold site of Si is empty, 1.09 Å from the N and 2.49 Å from the Ti. A 3-fold site of N is empty, 2.81 Å from the N and 1.30 Å from the Ti. The two empty sites are 1.73 Å apart. Those two atoms are 3.40 Å apart.", "relaxation_energy_eV": {"HSE06": 0.69, "DD-r²SCAN": 0.77, "HISS": 0.8, "r²SCAN": 0.58}, "phonon_energy_meV": {"HSE06": 44, "DD-r²SCAN": 42, "HISS": 43, "r²SCAN": 41}, "Huang_Rhys_factor": {"HSE06": 12.0, "DD-r²SCAN": 15.0, "HISS": 15.0, "r²SCAN": 11.0}}], "electron_capture": {"reaction": "Ti_Si–v_Si(0) + e⁻ → Ti_Si–v_Si(-1)", "centre": "neutral", "energy_released_eV": {"HSE06": 2.56, "DD-r²SCAN": 3.38, "HISS": 3.29, "r²SCAN": 2.19}, "barrier_rests_on_an_extended_curve_in": "HSE06, DD-r²SCAN and HISS", "Marcus's_barrier_eV": {"HSE06": 1.31, "DD-r²SCAN": 2.16, "HISS": 1.94, "r²SCAN": 1.09}, "emitted_light_eV": {"HSE06": 1.87, "DD-r²SCAN": 2.61, "HISS": 2.49, "r²SCAN": 1.61}, "its_width_at_0_K_eV": {"HSE06": 0.52, "r²SCAN": 0.48}, "absorbed_light_that_frees_the_carrier_eV": {"HSE06": 3.23, "DD-r²SCAN": 4.17, "HISS": 4.09, "r²SCAN": 2.78}, "doubts_on_the_cross_section": "In HSE06 the capture releases over three times its relaxation energy, where one vibration gives far too little, and other routes usually take over.", "direct_multiphonon_cross_section_at_300_K_cm²": {"HSE06": 1.2e-23, "DD-r²SCAN": "under 1e-24", "HISS": "under 1e-24", "r²SCAN": 1.1e-22}, "in_HSE06": {"coupling_eV_per_u½Å": 0.0096, "coupling_taken_at": "Ti_Si–v_Si(-1)", "Sommerfeld_factor_at_300_K": 1.0, "coefficient_at_300_K_cm³_per_s": 1.6e-16, "cross_section_cm²": {"150 K": 6.5e-24, "450 K": 3.4e-23}, "its_activation_energy_near_300_K_eV": 0.05}}, "hole_capture": {"reaction": "Ti_Si–v_Si(-1) + h⁺ → Ti_Si–v_Si(0)", "centre": "attractive", "energy_released_eV": {"HSE06": 3.2, "DD-r²SCAN": 3.57, "HISS": 3.34, "r²SCAN": 2.8}, "barrier_rests_on_an_extended_curve_in": "HSE06", "barrier_on_the_curves_eV": {"HSE06": "over 2.5", "DD-r²SCAN": "over 2.5", "HISS": "over 2.5", "r²SCAN": "over 2.5"}, "Marcus's_barrier_eV": {"HSE06": 2.34, "DD-r²SCAN": 2.49, "HISS": 2.01, "r²SCAN": 2.1}, "emitted_light_eV": {"HSE06": 2.53, "DD-r²SCAN": 2.78, "HISS": 2.53, "r²SCAN": 2.21}, "its_width_at_0_K_eV": {"HSE06": 0.5, "DD-r²SCAN": 0.52, "HISS": 0.53, "r²SCAN": 0.48}, "absorbed_light_that_frees_the_carrier_eV": {"HSE06": 3.89, "DD-r²SCAN": 4.34, "HISS": 4.13, "r²SCAN": 3.38}, "doubts_on_the_cross_section": "In HSE06 the capture releases over three times its relaxation energy, where one vibration gives far too little, and other routes usually take over. An attractive centre often captures much faster through its hydrogen-like states.", "direct_multiphonon_cross_section_at_300_K_cm²": {"HSE06": "under 1e-24", "DD-r²SCAN": "under 1e-24", "HISS": "under 1e-24", "r²SCAN": "under 1e-24"}, "in_HSE06": {"coupling_eV_per_u½Å": 0.0003, "coupling_taken_at": "Ti_Si–v_Si(0)", "Sommerfeld_factor_at_300_K": 21.0}}, "agreement_between_methods": {"the_level_lies": {"in the gap's upper half": "HSE06, DD-r²SCAN, HISS and r²SCAN"}, "the_lower_barrier_on_the_curves_is": {"the electron's": "HSE06, DD-r²SCAN, HISS and r²SCAN"}, "the_electron's_capture_is": {"inverted": "HSE06, DD-r²SCAN, HISS and r²SCAN"}, "the_hole's_capture_is": {"inverted": "HSE06, DD-r²SCAN, HISS and r²SCAN"}, "range_of_λ_among_the_hybrids_as_percent_of_its_mean": 16}, "atoms_in_HSE06": {"orbital_that_takes_the_carrier": "By Löwdin's projections at x = 0.5 and one k-point, which can make like atoms differ, it has 83% on Ti1 (mostly d), and 0% on the half of the atoms that is furthest from the defect.", "bonds_and_near_distances_that_change_most_Å_from_0_to_-1": ["N7–Ti1 1.938 → 2.118", "N2–Ti1 2.735 → 2.556", "N6–Ti1 1.908 → 1.975", "N5–Ti1 1.908 → 1.968", "N7–Si3 1.732 → 1.690", "Si2–N7 1.731 → 1.690"], "columns": "atom | place at x = 0, in Å from the defect's middle | move to x = 1, in Å | moments at x = 0 and 1, in μB | Bader charges likewise", "nearest_atoms": ["Ti1 | 1.08 1.47 0.00 | -0.05 -0.17 -0.01 | 0.00 0.85 | 1.99 1.80", "N1 | -0.39 -1.79 0.00 | 0.00 0.00 0.00 | 0.00 0.01 | 0.00 0.00", "Si1 | -1.50 2.04 0.01 | 0.02 -0.05 0.00 | 0.00 0.01 | 2.03 1.85", "N5 | 2.19 1.18 -1.53 | 0.01 -0.03 -0.06 | 0.00 0.01 | -2.14 -2.23", "N6 | 2.18 1.18 1.53 | 0.01 -0.03 0.05 | 0.00 0.01 | -2.14 -2.23", "N7 | 1.12 3.40 -0.01 | 0.02 0.01 0.00 | 0.00 0.03 | -2.13 -2.26", "Si2 | 1.13 4.35 1.44 | 0.01 -0.02 -0.03 | 0.00 0.01 | 3.18 3.18", "Si3 | 1.13 4.35 -1.46 | 0.00 -0.02 0.03 | 0.00 0.01 | 3.18 3.18"]}, "curves_in_HSE06": {"columns": "x | Q in u½Å | the cell's energy in eV above its own minimum, of Ti_Si–v_Si(0) | of Ti_Si–v_Si(-1). Brackets mark a point that the curve leaves out, as one charge's electrons are changing their state there or before it, and a dash one that wasn't obtained.", "points": ["-1.95 | -2.72 | 2.636 | –", "-1.49 | -2.08 | 1.431 | (3.118)", "-1.03 | -1.43 | 0.628 | 2.091", "-0.53 | -0.74 | 0.157 | 1.168", "0.00 | 0.00 | 0.000 | 0.484", "0.25 | 0.35 | 0.031 | 0.269", "0.50 | 0.70 | 0.122 | 0.118", "0.75 | 1.05 | 0.267 | 0.029", "1.00 | 1.40 | 0.463 | 0.000", "1.55 | 2.16 | 1.054 | 0.134", "2.16 | 3.02 | 1.964 | 0.593", "2.79 | 3.91 | 3.165 | 1.396", "3.46 | 4.84 | (4.713) | 2.601"]}, "host_crystal": {"primitive_cell_Å": ["0.0000 0.0000 -2.9061", "3.8027 -6.5865 0.0000", "-7.6055 0.0000 0.0000"], "supercell_matrix": [[0, 2, 1], [0, 1, -1], [-4, -1, 0]], "nearest_image_Å": 13.2, "means_over_directions_in_r²SCAN": {"optical_permittivity": 4.02, "static_permittivity": 7.75, "mean_longitudinal_optical_phonon_meV": 130}, "masses_of_one_band_and_valley_in_HSE06": {"electron": {"density_of_states": 0.71, "harmonic_mean": 0.47}, "hole": {"density_of_states": 1.0, "harmonic_mean": 0.96}}}, "notes_on_the_results": {"notes_with_values_in_HSE06_unless_they_name_another_method": ["The search for starts, in HSE06 or r²SCAN, met a state well under its own lowest Ti_Si–v_Si(0), at this charge or another, in which the host had rearranged further or another defect had formed. That state wasn't taken as a start.", "In r²SCAN the search's lowest Ti_Si–v_Si(0) had a net spin of 2 μB, but that method's values here are at HSE06's spin.", "This Ti_Si–v_Si(-1) lies 1.80 eV above the lowest that was found at that charge, and so is metastable. The level between the two charges' lowest states is at 1.40 eV from the valence band's edge.", "In DD-r²SCAN and HISS the carrier changes its orbital on the defect between the minima. The curves keep to one orbital, so barriers beyond that change are less sure."]}, "run_times": ["HSE06 relaxation and search for lower electronic states in our DFT code, 4 runs (167 atoms): 19 to 52 s each on one H100.", "HSE06 in our DFT code: both charges' relaxations, the points of both curves, and the searches for lower electronic states (167 atoms): 179 s on one H100.", "HSE06 relaxation of the perfect supercell, and band edges in the primitive cell, in our DFT code (168 atoms): 27 s on one H200.", "HSE06 electron–phonon couplings with the band edges in our DFT code (167 atoms): 116 s on one H100.", "DD-r²SCAN in our DFT code: both charges' relaxations, the points of both curves, and the searches for lower electronic states (167 atoms): 243 s on one H100.", "DD-r²SCAN relaxation of the perfect supercell, and band edges in the primitive cell, in our DFT code (168 atoms): 17 s on one H200.", "HISS in our DFT code: both charges' relaxations, the points of both curves, and the searches for lower electronic states (167 atoms): 294 s on one H100.", "HISS relaxation of the perfect supercell, and band edges in the primitive cell, in our DFT code (168 atoms): 37 s on one H200.", "r²SCAN in our DFT code: both charges' relaxations, the points of both curves, and the searches for lower electronic states (167 atoms): 658 s on 32 vCPUs (AMD EPYC 9755).", "r²SCAN relaxation of the perfect supercell, and band edges in the primitive cell, in our DFT code (168 atoms): 12 s on 32 vCPUs (AMD EPYC)."]}